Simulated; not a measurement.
{"formula": "Ca8AuSb5", "space_group": "I-4", "property": "band gap under pressure", "method": {"name": "r²SCAN+rVV10, from cells of slightly less and more volume with the shape and atoms relaxed, at 0 K", "program": "dft", "known_error": "In our tests of r²SCAN on nine mostly stiff crystals without moments, the gap's dE/d ln V was on average 1.0 eV from the measured one and its dE/dP 7 meV per GPa, though a soft crystal's error per GPa can be many times that."}, "notes": ["The slopes leave out spin–orbit coupling, which can change them.", "The remaining notes are on the crystal's structure and ground state.", "Without spin–orbit coupling, a narrow gap in r²SCAN+rVV10 of a compound of Sb, Te, Hg or Tl can be too wide as well as too narrow.", "With spin–orbit coupling a gap in r²SCAN+rVV10 is usually too narrow, so it needn't be nearer the real one than the gap without."], "caution": "Some of these results are doubtful; see the notes after them.", "structure": {"cell": {"a": 9.39, "c": 9.395}, "sites": [["Ca", "8g", 0.0724, 0.329, 0.9525], ["Ca", "8g", 0.077, 0.1813, 0.3133], ["Au", "2a", 0, 0, 0], ["Sb", "2c", 0, 0.5, 0.25], ["Sb", "8g", 0.1317, 0.2506, 0.6328]], "relaxed_in": "r²SCAN+rVV10", "starting_structure": "a guess, made by putting other elements into another crystal's structure, and relaxing or resizing it with learned potentials"}, "values": {"gap_slope_with_pressure_meV_per_GPa": -16.9, "gap_slope_with_log_volume_eV": 0.7, "least_direct_gap_slope_with_log_volume_eV": 0.56, "hydrostatic_bulk_modulus_GPa": 41.7}, "ground_state": {"method": "r²SCAN+rVV10", "program": "dft", "energy_above_hull_meV_per_atom": 22, "band_gap_eV": 0.87, "band_gap_with_spin_orbit_eV": 0.55, "magnetic_order": "none"}, "notes_on_the_results": {"notes": ["With 2% less and more volume (steps of 0.02 in ln V), and the shape and atoms relaxed, the pressure changes by +0.87 and −0.80 GPa, which is a bulk modulus of 41.7 GPa. Each 1% of volume changes a by 0.34% and c by 0.33%.", "The r²SCAN+rVV10 gap changes by −14 meV when squeezed and by +14 meV when stretched, so dE/d ln V is 0.70 eV and dE/dP is −16.9 meV per GPa.", "The least direct gap changes by −11 meV when squeezed and by +11 meV when stretched, so its dE/d ln V is 0.56 eV and its dE/dP is −13.4 meV per GPa.", "A slope of under 1 eV in the volume is within the method's error, so even its sign is unsure."]}, "run_times": {"this_property": ["r²SCAN+rVV10 relaxation in a fixed cell, 5 runs (14 atoms, 96 k-points): from 14 s (1 step) to 28 s (3 steps) on 16 vCPUs (AMD EPYC), summing to 1.8 min.", "r²SCAN+rVV10 single point with band energies, 3 runs (14 atoms, 4×4×4 k-mesh): from 7 s (bands at 17 k-points) to 17 s (bands at 35 k-points) on 16 vCPUs (AMD EPYC), summing to 39 s.", "Together these used 39 vCPU-minutes."]}}